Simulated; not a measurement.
{"formula": "BaSnO3", "space_group": "Pm-3m", "property": "the elastic constants, and the bulk, shear and Young's moduli", "method": {"name": "small strains, starting from the crystal as relaxed in r²SCAN+rVV10", "program": "our DFT code", "run_in": "r²SCAN+rVV10", "as_run": ["Our DFT code strained the relaxed crystal, in r²SCAN+rVV10."], "in_general": "The cell is strained slightly along each independent direction, its atoms are relaxed, and the elastic constants are read from the stresses, in the ground state's own method and magnetic order. The moduli are Hill's means for a dense polycrystal at 0 K. They say how a perfect crystal gives at first, and nothing of when it yields or breaks. Our DFT code, VASP or ABINIT gives the forces and stresses, and our own scripts fit the constants to them. Outside our DFT code they also relax the atoms, and they correct VASP's stress for its cutoff."}, "notes": ["Our DFT code strained the relaxed crystal, in r²SCAN+rVV10."], "values": {"bulk_modulus_in_GPa": 164, "shear_modulus_in_GPa": 106, "Young's_modulus_in_GPa": 261}, "structure": {"cell": {"a": 4.118}, "sites": [["Ba", "1a", 0, 0, 0], ["Sn", "1b", 0.5, 0.5, 0.5], ["O", "3c", 0, 0.5, 0.5]], "relaxed_in": "r²SCAN+rVV10", "starting_structure": "a measured one from the Crystallography Open Database"}, "notes_on_the_results": {"notes": ["Elastic constants in GPa (atoms relaxed under strains of about 1%): C₁₁ = 304, C₁₂ = 93.7, C₄₄ = 106.", "A polycrystal, by Hill's mean: bulk modulus 164 GPa, shear modulus 106 GPa, Young's modulus 261 GPa, Poisson's ratio 0.23."]}, "run_times": {"this_calculation": ["Our DFT code, r²SCAN+rVV10 relaxation in a fixed cell for the elastic constants, 2 runs (5 atoms, 256 k-points, 1 step): 14 s each on 4 vCPUs (Intel Xeon)."]}}